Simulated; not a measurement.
{"formula": "NaCd4As3", "space_group": "R-3m", "property": "plasma frequency and Fermi velocity", "method": {"name": "r²SCAN", "program": "The DFT code and BoltzTraP2 26.3.1", "known_error": "In our tests on 28 metals, its plasma frequencies missed the measured ones by 13% in the median and were mostly too high, most of all in the magnets Fe and FeSn, at 1.7 and 2.6 times the measured."}, "caution": "Some of these results are doubtful; see the notes after them.", "structure": {"cell": {"a": 4.474, "c": 34.004}, "sites": [["Na", "3a", 0, 0, 0], ["Cd", "6c", 0, 0, 0.2009], ["Cd", "6c", 0, 0, 0.4043], ["As", "3b", 0, 0, 0.5], ["As", "6c", 0, 0, 0.2795]], "relaxed_in": "r²SCAN", "starting_structure": "a measured one from the Crystallography Open Database"}, "values": {"plasma_frequency_eV": null, "rms_fermi_velocity_1e5_m_per_s": null, "resistivity_times_mean_free_path_1e-16_ohm_m2": null}, "ground_state": {"method": "r²SCAN", "program": "dft", "energy_above_hull_meV_per_atom": 0, "magnetic_order": "none"}, "notes_on_the_results": {"notes": ["BoltzTraP2 interpolated the bands from 13786 irreducible k-points. The sums over the Fermi surface are at 300 K, without spin–orbit coupling. The plasma frequency is Drude's, unscreened. All electrons are taken to have one mean free path λ, which isn't calculated. Correlations that make electrons heavier are left out. The figures below failed a check, so they are only a guide, and aren't given as values.", "The plasma frequency is 0.24 eV in the ab plane and 0.10 along c, with a root mean square of 0.21. The root-mean-square velocity is 3.85 × 10⁵ m/s. On their own k-mesh, these sums have 0.003 states per eV and atom at the Fermi level.", "The resistivity times λ is 4300 × 10⁻¹⁶ Ω m² in the ab plane and 17000 along c, with a harmonic mean of 5800. A product of over 999 isn't given as a value, since it is only rough, and the k-mesh's noise can make it far too low.", "With under 0.02 states per eV and atom at the Fermi level the sums are unsure, since the k-meshes may miss or misjudge such small pockets of carriers. The valence and conduction bands overlap by next to nothing, if at all, so the number of carriers depends strongly on the temperature.", "A plasma frequency under 0.2 eV may be mostly the k-mesh's noise.", "The remaining notes are on the crystal's structure and ground state.", "The ground state's bands, in r²SCAN, touch or overlap only slightly, and that functional can close a real gap."]}, "run_times": {"this_property": ["r²SCAN single point with band energies (8 atoms, 338 k-points, bands at 49 k-points): 16 s on 4 vCPUs (AMD EPYC).", "r²SCAN single point with band energies, 17 runs (8 atoms, 338 k-points): from 10 s (bands at 132 k-points) to 2.1 min (bands at 2,757 k-points) on 16 vCPUs, summing to 12 min.", "BoltzTraP2, band interpolation and Boltzmann transport, 5 runs (8 atoms, 5 bands): from 5 s (49 irreducible k-points) to 48 s (2,312 irreducible k-points) on 4 vCPUs (AMD EPYC), summing to 73 s.", "BoltzTraP2, band interpolation and Boltzmann transport, 2 runs (8 atoms, 5 bands): 3.0 min (6,272 irreducible k-points) and 15 min (13,786 irreducible k-points) on 32 vCPUs.", "Together these used 13 vCPU-hours."]}}